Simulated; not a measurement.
{"formula": "BaCd2As2", "space_group": "P-3m1", "property": "band gap under pressure", "method": {"name": "r²SCAN+rVV10, from cells of slightly less and more volume with the shape and atoms relaxed, at 0 K", "program": "dft", "known_error": "In our tests of r²SCAN on nine mostly stiff crystals without moments, the gap's dE/d ln V was on average 1.0 eV from the measured one and its dE/dP 7 meV per GPa, though a soft crystal's error per GPa can be many times that."}, "caution": "The crystal's structure or ground state is in some doubt; see the notes after the results.", "values": {"gap_slope_with_pressure_meV_per_GPa": null, "gap_slope_with_log_volume_eV": null, "least_direct_gap_slope_with_log_volume_eV": -3.33, "hydrostatic_bulk_modulus_GPa": 52.9}, "structure": {"cell": {"a": 4.521, "c": 7.688}, "sites": [["Ba", "1a", 0, 0, 0], ["Cd", "2d", "1/3", "2/3", 0.3708], ["As", "2d", "1/3", "2/3", 0.7367]], "relaxed_in": "r²SCAN+rVV10", "starting_structure": "a calculated one from the Materials Project"}, "ground_state": {"method": "r²SCAN+rVV10", "program": "dft", "energy_above_hull_meV_per_atom": 0, "band_gap_eV": 0.74, "magnetic_order": "none"}, "notes_on_the_results": {"notes": ["With 2% less and more volume (steps of 0.02 in ln V), and the shape and atoms relaxed, the pressure changes by +1.11 and −1.01 GPa, which is a bulk modulus of 52.9 GPa. Each 1% of volume changes a by 0.32% and c by 0.37%.", "The r²SCAN+rVV10 gap changes by +50 meV when squeezed and by −67 meV when stretched. Those make no single slope, as the bottom of the conduction bands moves to another k-point when squeezed. The squeezed side alone gives a dE/d ln V of −2.51 eV and the stretched side −3.33, and neither counts as a result.", "The least direct gap changes by +67 meV when squeezed and by −67 meV when stretched, so its dE/d ln V is −3.33 eV and its dE/dP is 62.9 meV per GPa.", "The remaining notes are on the crystal's structure and ground state.", "Learned potentials relaxed some other structures of this formula and put them higher, and DFT didn't calculate them, so one may still be lower.", "At its size, the gap in r²SCAN+rVV10 is typically 20 to 40% too narrow, by our tests, and can be under half the real one."]}, "run_times": {"this_property": ["r²SCAN+rVV10 relaxation in a fixed cell, 5 runs (5 atoms, 320 k-points): from 13 s (2 steps) to 16 s (3 steps) on 4 vCPUs (Intel Xeon), summing to 70 s.", "r²SCAN+rVV10 single point with band energies, 3 runs (5 atoms, 196 k-points): from 11 s (bands at 47 k-points) to 11 s (bands at 46 k-points) on 4 vCPUs (Intel Xeon), summing to 33 s.", "Together these used 6.9 vCPU-minutes."]}}